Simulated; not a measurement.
{"formula": "MnPdAs", "space_group": "P-62m", "property": "phonon-limited electrical resistivity", "method": {"name": "Harmonic phonons and their coupling to each spin's electrons by linear response in PBEsol, without spin–orbit coupling, and then the Boltzmann equation with the spins held in the ground state's order, whose result our own script scales to the converged plasma energies", "program": "dft", "known_error": "It leaves out magnons and disorder of the spins, and in our tests it gave 0.24 to 0.79 times the measured resistivities of seven magnets that are ordered at 300 K, and Fe's current a polarisation of 21%, against 77% measured in a film (arXiv:2412.20531)."}, "notes": ["The mesh of phonons stands for a supercell 11 Å wide.", "The resistivity that is given without an axis is the inverse of the conductivity's mean over directions, any mean free path is a mean too, and each plasma energy a root mean square.", "Magnons and disorder of the spins are left out. They add to the resistivity and mix the two spins' currents, the more so the nearer the ordering temperature is, which isn't calculated here.", "A magnet's phonons are interpolated plainly, with no correction from the mesh for the Fermi surface, which can put λ a fifth or more off.", "These numbers are for spins that are held in order, which can itself make directions differ. If the real crystal orders only below 300 K, or not at all, then at 300 K its current isn't polarised, and any disordered moments may scatter more than the phonons do.", "It's in PBEsol since we don't run r²SCAN's linear response on magnets.", "The remaining notes are on the crystal's structure and ground state.", "A non-collinear magnetic order, of which none was calculated, may be lower.", "r²SCAN can give a metal moments that are too large, or that the real one lacks, and can choose the wrong order.", "r²SCAN's large moments on Mn made several metals' volumes over 5% too large in our tests."], "caution": "Some of these results are doubtful; see the notes after them.", "structure": {"cell": {"a": 6.66, "c": 3.781}, "sites": [["Mn", "3f", 0.4046, 0, 0], ["Pd", "3g", 0.7376, 0, 0.5], ["As", "1a", 0, 0, 0], ["As", "2d", "1/3", "2/3", 0.5]], "relaxed_in": "r²SCAN", "starting_structure": "a calculated one from the Materials Project"}, "values": {"resistivity_300K_microohm_cm": 62, "resistivity_by_axis_300K_microohm_cm": {"a": 71, "c": 50}, "current_weighted_mean_free_path_300K_nm": 3.4, "currents_spin_polarisation_towards_the_majority_percent": 61, "largest_size_of_that_polarisation_along_any_direction_percent": 66, "carriers_by_spin": {"majority": {"plasma_energy_eV": 3.3, "states_at_fermi_level_per_eV_per_atom": 0.23, "electron_phonon_coupling_lambda": 0.69, "transport_electron_phonon_coupling": 0.75}, "minority": {"plasma_energy_eV": 1.3, "states_at_fermi_level_per_eV_per_atom": 0.23, "electron_phonon_coupling_lambda": 0.45, "transport_electron_phonon_coupling": 0.47}}}, "ground_state": {"method": "r²SCAN", "program": "dft", "energy_above_hull_meV_per_atom": 30, "magnetic_order": "ferromagnetic", "kind_of_order_is_decided_in_this_method": false}, "notes_on_the_results": {"notes": ["The values aren't for the structure given, but for the one to which it relaxes again in PBEsol, where its volume is 6.1% smaller. The moments within its atoms' spheres are 13% below the ground state's, and its net moment is 3.68 μB per formula unit, against the ground state's 4.07.", "The current is shared between the spins by Ziman's formula, as if only phonons scattered, and no collision flipped a spin. Its polarisation is then +61% in the mean over directions, and runs from +53% to +66% with the direction.", "Any mean free path isn't scaled to the converged plasma energies, and its convergence wasn't checked. With an eighth of the points on the mesh for the Fermi surface, the resistivity differs by up to 5%. For any spin that carries much of the current, the full mesh's density of states is within 3% of the converged one. The phonons' own mesh wasn't refined. At q = (0, 0, 0.5) and q = (0.5, 0, 0.5) in the reciprocal axes of the cell that is given, where a distortion would double the primitive cell, the phonons are merely interpolated, so an instability there could be missed.", "The remaining notes are on the crystal's structure and ground state.", "The magnetic order is undecided, since the lowest states are too close to rank with confidence."]}, "run_times": {"this_property": ["PBEsol single point, 2 runs (9 atoms, spin-polarised): 14 s (96 k-points) and 49 s (896 k-points) on 4 vCPUs (AMD EPYC).", "PBEsol relaxation (9 atoms, 360 k-points, spin-polarised, 6 steps): 16 s on 16 vCPUs (AMD EPYC).", "PBEsol DFPT electron–phonon coupling with its ground state and Boltzmann resistivity (9 atoms, 324 k-points, 12-point q-mesh, 6,144-point fine k- and q-mesh, spin-polarised): 41 min on 60 vCPUs (Intel Xeon).", "Together these used 41 vCPU-hours."]}}